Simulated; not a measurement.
{"step": "SiH3N(CH3)2* → N(CH3)2* + SiH3*", "covered_by": "CH2CHCH2*, 4 in the cell, or 2.5 a nm²", "face": "IrSi(011)", "about": "Part of a network of reactions for the thermal atomic layer deposition of IrSi on itself. The slab was cut from the crystal at rev-vdW-DF2's lattice (a = 5.556, b = 3.295, c = 6.265 Å), and is 7.4 Å thick, with its lowest 50% of atoms held and Si outermost. In rev-vdW-DF2 it had the lowest surface energy, by only 1 to 3%, of 38 endings of 9 low-index faces that aren't polar, each in its smallest cell, at chemical potentials midway between those of the film's equilibria with its two neighbouring solids. In rev-vdW-DF2's tests of this slab with Cl, CO and an adatom, a finer k-mesh than the energies' moved an energy of adsorption by up to 0.03 eV (1.6%), and more held layers by 0.07 eV (4.1%), where the percentages are of those energies' mean size.", "method": "Plane-wave PAW DFT in our DFT code. rev-vdW-DF2 made the structures and vibrations, from starts that learned potentials proposed, and r²SCAN+rVV10, optB88-vdW and RPBE are single points on those structures. optB88-vdW is close kin to rev-vdW-DF2, so their agreement shows little. RPBE has no dispersion, so it binds large fragments too weakly, to the slab and to each other. A star marks what is adsorbed. Energies are electronic, with no zero-point energy unless they say so. PET-MAD ran with D3 dispersion. The slab is Ir48Si48, with its lowest 48 atoms held, in a cell of 1.57 nm² by 25 Å, with a dipole correction. Its k-mesh is 2×2 shifted for structures and 2×2 shifted for energies, which are extrapolated from a Gaussian smearing of 0.2 eV. Each energy had a search for lower electronic states. rev-vdW-DF2's also tested for a magnet, and the other methods have spin only where it found one. In a bond or a structure the slab's atoms are marked (s) and the layer's (l), and z is from the slab's highest atom under the layer alone. Atoms count as bonded within 1.22 times the sum of their covalent radii plus 0.1 Å, and hollows of different stacking aren't told apart. Wavenumbers are with the slab held still, so by the reduced mass the stretch of a bond to one of its atoms is too low, by up to about half where that atom is much the lighter. The layer is held still too, so the stretch of a heavy atom's bond to one of its light atoms can be several times too low. The layer's copies are spectators, and whatever the equation names is added to them. Every structure has that same count, which stay whole on the slab but are arranged anew, and its energy is taken against the layer alone, as its own search arranged it, which needn't be the lowest way. What is added can squeeze the spectators into the rest of a small cell, which can cost more than on a wide face at this coverage. Only a metal atom that is added, bare or in a complex, may bond to spectators, and not if one of its ligands is their like. Any other bond to one counts as another species, and so as another step. Whether such a layer would form, or last at a process's temperature, isn't tested here. Each reactant and product is at its lowest found, in a cell of its own with the whole layer. But SiH3N(CH3)2* was sought by landing the free molecule, so a lower form may lie behind a barrier. A path may pass through such a form, and the values still count from the given one.", "the_layer_alone_in_rev-vdW-DF2": {"copies_by_their_bonds": {"C to 1 Ir; C to 1 Si (×2)": 4}}, "search": "The learned potential PET-MAD began 18 scans and 40 guesses with the bonds half made, and refined the lowest. DFT tried 1 of its lowest paths, and a lower one may exist. Moves between sites, of the spectators too, are taken to be faster than the step.", "known_errors": ["Against 15 barriers of small molecules on Ru, Rh, Ir and NiAl, derived from measurements (three are those of functionals that match molecular beams, one of them RPBE), the mean absolute error was 0.41 eV (46% of the mean size) in rev-vdW-DF2, 0.50 (55%) in r²SCAN+rVV10, 0.35 (39%) in optB88-vdW and 0.16 (18%) in RPBE. On average rev-vdW-DF2 put the 7 from the gas 0.56 eV (77%) too low, the 5 splittings on the surface 0.29 eV (31%) too low and the 3 recombinations 0.28 eV (22%) too high. In rev-vdW-DF2, 29 differences between them of over 0.2 eV (0.87 on average) were 58% off, and 86% had the right sign. So rev-vdW-DF2 missed our pass mark (0.2 eV and 25%, with differences under 50% off and 85% right in sign). RPBE met it. Trends between faces are barely tested. No measured case had a halogen, a precursor or a large ligand, or was on Mo or a silicide.", "That check is of clean faces. Among spectators only two values were checked, water's binding among O on Ru and CO's barrier to burning among O on Rh (with 0.44 of a layer, against the measured 0.5), and the mean absolute error was 0.18 eV (20% of the mean size) in rev-vdW-DF2, 0.33 (37%) in r²SCAN+rVV10, 0.18 (21%) in optB88-vdW and 0.27 (30%) in RPBE. These are too few for a pass.", "A lower arrangement may exist. A fragment that is no step's reactant has seldom had such a start.", "Of 161 random states and tops on covered faces, a search twice as long from another seed found one lower by over 0.1 eV for 29 (18%), by 1.12 eV at most, and only a higher one for 25. It found one for 1 of the 2 that had none.", "In 14 random cases with no spin in the narrower cells, VASP's r²SCAN+rVV10 gave the saddles' heights over their two ends within 0.008 eV of this program's on average (1.0% of their mean size), and 0.04 eV at worst."], "outcome": "On the lowest proposed path DFT couldn't converge this step's saddle, so the barrier is only an estimate, which may be too high or too low. The top is no stationary point: DFT relaxed it with its reacting coordinates held where PET-MAD's path was highest, and with springs on any other bond within the adsorbate that was about to part. ", "in_rev-vdW-DF2": {"apart": {"SiH3N(CH3)2*": "N to 1 Si", "SiH3*": "Si to 2 Ir; H to 1 Ir"}, "at_the_top": {"bonds_to_the_slab_Å": {"N5–Si(s)": [2.0]}, "own_bonds_Å": {"C1–N5": 1.5, "N5–C6": 1.49, "N5–Si10": 1.82, "Si10–H11": 1.48, "Si10–H12": 1.49, "Si10–H13": 1.5}, "bader_charge_e": -0.05, "bader_charges_e": {"C1": 0.26, "N5": -1.52, "C6": 0.26, "Si10": 2.69}, "work_function_eV": {"the_layer_alone": 4.29, "with_it": 3.86}, "wavenumbers_cm-1": "37 71 83 135 199 215 236 260 277 288 340 428 577 629 673 819 863 882 915 997 1077 1097 1156 1209 1380 1406 1417 1428 1438 1447 2096 2145 2223 2929 2932 3005 3009 3025 3036", "to_the_nearest_spectators_Å": ["H3–H(l) 2.21", "H9–C(l) 2.57", "H11–H(l) 2.67"], "structure_Å": "C1 0.00 0.00 2.56; H2 -0.15 0.02 3.65; H3 1.08 0.02 2.32; H4 -0.43 -0.92 2.13; N5 -0.65 1.20 1.94; C6 -0.05 2.43 2.54; H7 -0.44 3.32 2.01; H8 -0.30 2.48 3.61; H9 1.04 2.39 2.41; Si10 -2.44 1.18 2.27; H11 -2.98 2.46 1.75; H12 -3.05 -0.07 1.75; H13 -2.46 1.18 3.77; Si(s) -0.41 1.14 -0.05; H(l) 3.01 -0.97 1.94; C(l) 2.89 4.02 1.69; H(l) -4.60 4.46 2.47"}}, "notes": ["The clean face's top is no saddle.", "The two faces' tops are bound in unlike ways, so their difference includes a change of path.", "In RPBE the reactant lies above the free molecule at this structure, so barriers and rates from that state mean little there."], "doubts": ["The barrier to getting through the layer from the gas has no estimate here, and may be what limits this step.", "Some of these results are doubtful; see the notes after them."], "notes_on_the_results": {"doubts": ["On PET-MAD 9 of 56 starts of SiH3N(CH3)2* broke up, so it may split where it reaches the slab, as most of those starts put it in a ready hole in the layer. Its state is only the lowest that stayed whole.", "SiH3N(CH3)2* on the clean face has a pose 0.61 eV lower in rev-vdW-DF2 that counts as broken, though its Si–H distance is only 2.02 Å, so its energy depends on where a bond is taken to end.", "In rev-vdW-DF2 1 of 5 starts of SiH3N(CH3)2* on the clean face didn't stay as they were. The lowest of those became SiH2N(CH3)2* + H*, 0.61 eV below the given state, which may be short-lived.", "On PET-MAD 19 of 112 starts of SiH3N(CH3)2* on the clean face broke up, so it may split as it lands. Its state is only the lowest that stayed whole."]}, "run_times": ["a search for a fragment's layers with the learned potential PET-MAD (208 atoms): 10,047 s on 16 vCPUs (AMD EPYC).", "anneals by molecular dynamics, and relaxations with a learned potential, and not DFT (128 atoms): 137 s on one shared H100.", "relaxations with a learned potential, and not DFT (128 atoms): 2 s on one shared H100.", "rev-vdW-DF2 relaxation of a slab in our DFT code, 5 runs (128 atoms): 96 to 173 s each on 16 vCPUs (AMD EPYC).", "rev-vdW-DF2 single point on a slab in our DFT code, with a search for lower electronic states, 3 runs (128 to 141 atoms): 147 to 431 s each on 16 vCPUs (AMD EPYC, Intel Xeon).", "a search for a fragment's poses with the learned potential PET-MAD (109 atoms): 1,099 s on 16 vCPUs (AMD EPYC).", "a search for a step's saddles with the learned potential PET-MAD, 2 runs (109 to 141 atoms): 2,670 to 5,318 s each on 16 vCPUs (AMD EPYC, Intel Xeon).", "a search for a fragment's poses among spectators with the learned potential PET-MAD (141 atoms): 482 s on 16 vCPUs (AMD EPYC).", "rev-vdW-DF2 search for a saddle and its ends in our DFT code, with the learned potential PET-MAD choosing the steps (141 atoms): 775 s on 16 vCPUs (Intel Xeon).", "r²SCAN+rVV10 single point on a slab in our DFT code, with a search for lower electronic states, 2 runs (128 to 141 atoms): 144 to 257 s each on 16 vCPUs (AMD EPYC).", "optB88-vdW single point on a slab in our DFT code, with a search for lower electronic states, 2 runs (128 to 141 atoms): 58 to 77 s each on 16 vCPUs (AMD EPYC, Intel Xeon).", "RPBE single point on a slab in our DFT code, with a search for lower electronic states, 2 runs (128 to 141 atoms): 30 to 38 s each on 16 vCPUs (AMD EPYC).", "rev-vdW-DF2 force constants of an adsorbate by finite differences in our DFT code, 3 runs (141 atoms): 528 to 1,349 s each on 16 vCPUs (AMD EPYC, Intel Xeon)."]}